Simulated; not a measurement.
{"formula": "NiS2O6", "space_group": "R3", "property": "band gap", "method": {"name": "HSE06, without phonons or spin–orbit coupling", "program": "dft", "known_error": "In our tests on 44 magnetic insulators of 3d metals, HSE06 missed the measured gap, mostly an edge of absorption, by 0.7 eV on average, and was usually too wide."}, "notes": ["Whether the gap is direct is judged in the zone of the magnetic cell, which is twice as large as the crystal's primitive cell and folds its bands.", "Excitations within a partly filled d shell can absorb light far below this gap.", "The remaining notes are on the crystal's structure and ground state.", "r²SCAN+U+rVV10 can choose the wrong magnetic order, or give one to a crystal that really has none."], "structure": {"cell": {"a": 4.888, "c": 16.311}, "sites": [["Ni", "3a", 0, 0, 0], ["S", "3a", 0, 0, 0.27], ["S", "3a", 0, 0, 0.3977], ["O", "9b", 0.0621, 0.705, 0.9171], ["O", "9b", 0.0633, 0.3564, 0.0839]], "relaxed_in": "r²SCAN+U+rVV10 (U = 2.4 eV on Ni)", "starting_structure": "a calculated one from the Alexandria database"}, "values": {"band_gap_eV": 4.87, "gap_type": "indirect", "least_direct_gap_eV": 4.91, "sizes_of_the_largest_moments_within_atomic_spheres_μB": {"Ni": 1.76}}, "ground_state": {"method": "r²SCAN+U+rVV10", "program": "dft", "energy_above_hull_meV_per_atom": 133, "band_gap_eV": 3.69, "magnetic_order": "antiferromagnetic"}, "run_times": {"this_property": ["HSE06 single point with band energies (18 atoms, 24 k-points, bands at 8 k-points, spin-polarised): 68 s on 16 vCPUs (AMD EPYC)."]}}